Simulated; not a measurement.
{"formula": "VIrPt2", "space_group": "Ama2", "property": "magnetic ground state among collinear orders", "method": {"name": "r²SCAN", "program": "dft", "known_error": "On metals of V to Ni other than oxides and halides in our tests, it told rightly whether a magnet has a net moment or is an antiferromagnet in 82 of 96, made strong magnets' net moments 14% too large on average, and gave moments to 13 of 22 that have no magnetic order. Its competing phases and elements may have used any of our builds. Put on one zero, their energies agreed within 0.13 meV per atom in nine of ten, but about one magnetic run in fifty ended in another state."}, "notes": ["The moments are spins alone, and a site's is that within a sphere whose radius is about 0.4 of its atom's shortest bond.", "The values with spin–orbit coupling rest on a further run, with no atom moved and the spins started along c. All the others leave it out.", "Plain r²SCAN's moments in the antiferromagnetic metals that we tested were about right where the measured ones are large, but 1 to 2 μB too high where those are about 2 μB or less. Plain r²SCAN also gives moments, small or large, to many metals that have no magnetic order."], "caution": "Some of these results are doubtful; see the notes after them.", "structure": {"cell": {"a": 4.429, "b": 9.445, "c": 5.493}, "sites": [["V", "4b", 0.25, 0.1628, 0], ["Ir", "4b", 0.25, 0.4193, 0.2527], ["Pt", "4b", 0.25, 0.1681, 0.5063], ["Pt", "4b", 0.25, 0.4134, 0.7474]], "relaxed_in": "r²SCAN", "starting_structure": "a calculated one from the Open Quantum Materials Database"}, "values": {"magnetic_order": "antiferromagnetic", "kind_of_order_is_decided_in_this_method": false, "net_moment_μB_per_formula_unit": 0.0, "site_moments_μB": {"V": [0.83, -0.83]}, "with_spin_orbit": {"sizes_of_spin_moments_μB": {"V": 0.81}}, "without_it_on_the_same_k_points": {"sizes_of_spin_moments_μB": {"V": 0.85}}, "list_of_orders": [{"order": "the ground state's order (spins opposed in all of the V–V pairs at 3.79 Å, all at 3.90 Å and none at 5.47 Å)", "energy_meV_per_magnetic_atom": -3.6}, {"order": "parallel spins", "energy_meV_per_magnetic_atom": 0}, {"order": "spins opposed in half of the V–V pairs at 3.79 Å, half at 3.90 Å and none at 5.47 Å", "energy_meV_per_magnetic_atom": 2.5}, {"order": "spins opposed in half of the V–V pairs at 3.79 Å, half at 3.90 Å and half at 5.47 Å (0.5 μB on V)", "energy_meV_per_magnetic_atom": 13.3}]}, "ground_state": {"method": "r²SCAN", "program": "dft", "energy_above_hull_meV_per_atom": 63}, "notes_on_the_results": {"notes": ["By their coarse meshes of k-points, the list's energies can be several meV off.", "The magnetic order is undecided, since the lowest states are too close to rank with confidence. One of them has a net moment of 0.5 μB per formula unit, and the values are for another. Spins are opposed in all of the V–V pairs at 3.79 Å and in all at 3.89 Å. The spins form alternating (100) layers, 2.2 Å apart.", "This is the lowest state found from 11 collinear starts. The list's distances and energies, per V, are from rougher runs with fewer k-points, on the structure relaxed from parallel spins. With the two compared states relaxed and with the full k-points, this state lies 3.9 meV per V below parallel spins. The list leaves out further states, from +13.7 up."]}}